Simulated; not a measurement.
{"series": "Si (in place of Cu) paired with another guest in Cu", "what_changes": "the other guest", "about": "These values are gathered from the members' own records, and the series may have further members that aren't given here. A pair of members is compared in the methods that have both. The methods disagree on it if two put it in opposite orders, each by more than any stated margin, and it's otherwise too close to tell if one is within that margin. Signs are counted likewise. A percentage is null where the mean size is within the margin. Agreement between methods doesn't show that they're right.", "quantities": [{"quantity": "the greatest binding energy among the forms calculated, positive where the two attract, in eV", "methods_and_checks": ["Plane-wave PAW DFT in VASP 6.6.1, at 0 K and with no zero-point energy, in one periodic supercell of the ideal crystal. The learned potential PET-MAD proposed starts, and r²SCAN relaxed them. PBEsol and RPBE are single points on those structures, scaled to each one's own volume, and might themselves prefer others. All three share r²SCAN's corrections for a denser k-mesh and for elastic images. Against five measured pairs of substitutional metals in Cu and Ag, r²SCAN's mean error is 0.03 eV (29%), and it missed our mark on their differences, so close members may be out of order. It binds six measured pairs with interstitial guests in Nb and Ta 8 to 80% too weakly, which met our mark for two interstitials, and missed it for an interstitial with a substitutional guest. Compounds haven't been checked. In three tests in Al and Cu, a larger cell moved r²SCAN's values by 0.001 to 0.08 eV (2 to 60%)."], "members": [{"member": "Al (in place of Cu)", "note": "r²SCAN's are 4.40 Å apart. Its own record lists doubts.", "r²SCAN": -0.002, "PBEsol": -0.006, "RPBE": 0.006}, {"member": "B (between the sites)", "note": "r²SCAN's are 4.05 Å apart. Its own record lists doubts.", "r²SCAN": 0.017, "PBEsol": 0.009, "RPBE": 0.035}, {"member": "C (between the sites)", "note": "r²SCAN's are 1.84 Å apart.", "r²SCAN": 0.081, "PBEsol": 0.066, "RPBE": 0.181}, {"member": "Cl (in place of Cu)", "note": "r²SCAN's are 3.75 Å apart.", "r²SCAN": 0.078, "PBEsol": 0.057, "RPBE": 0.074}, {"member": "F (in place of Cu)", "note": "r²SCAN's are 3.08 Å apart.", "r²SCAN": 0.118, "PBEsol": 0.104, "RPBE": 0.099}, {"member": "H (between the sites)", "note": "r²SCAN's are 3.99 Å apart.", "r²SCAN": -0.005, "PBEsol": -0.007, "RPBE": 0.001}, {"member": "Mn (in place of Cu)", "note": "r²SCAN's are 4.40 Å apart.", "r²SCAN": 0.0, "PBEsol": 0.048, "RPBE": 0.042}, {"member": "N (between the sites)", "note": "r²SCAN's are 1.73 Å apart. Its own record lists doubts.", "r²SCAN": 0.421, "PBEsol": 0.391, "RPBE": 0.508}, {"member": "O (between the sites)", "note": "r²SCAN's are 1.67 Å apart.", "r²SCAN": 0.644, "PBEsol": 0.646, "RPBE": 0.758}, {"member": "P (in place of Cu)", "note": "r²SCAN's are 3.70 Å apart. Its own record lists doubts.", "r²SCAN": -0.014, "PBEsol": -0.019, "RPBE": 0.022}, {"member": "S (in place of Cu)", "note": "r²SCAN's are 3.79 Å apart.", "r²SCAN": 0.032, "PBEsol": 0.014, "RPBE": 0.055}, {"member": "Si (in place of Cu)", "note": "r²SCAN's are 5.08 Å apart. Its own record lists doubts.", "r²SCAN": 0.007, "PBEsol": 0.004, "RPBE": 0.019}, {"member": "Ti (in place of Cu)", "note": "r²SCAN's are 2.63 Å apart.", "r²SCAN": 0.087, "PBEsol": 0.059, "RPBE": 0.137}], "agreement": {"margin": 0.02, "all methods": {"on_each_member's_sign": {"agree": 6, "disagree": 0, "too_close_to_tell": 7}, "on_each_pair's_order": {"agree": 50, "disagree": 3, "too_close_to_tell": 25}}, "PBEsol against r²SCAN": {"on_each_member's_sign": {"agree": 6, "disagree": 0, "too_close_to_tell": 7}, "on_each_pair's_order": {"agree": 55, "disagree": 1, "too_close_to_tell": 22}, "mean_difference": -0.00754, "mean_absolute_difference_as_percent_of_the_mean_size": 13.1, "mean_absolute_difference_in_changes_between_members_as_percent_of_their_mean_size": 11.0}, "RPBE against r²SCAN": {"on_each_member's_sign": {"agree": 7, "disagree": 0, "too_close_to_tell": 6}, "on_each_pair's_order": {"agree": 56, "disagree": 2, "too_close_to_tell": 20}, "mean_difference": 0.0364, "mean_absolute_difference_as_percent_of_the_mean_size": 34.5, "mean_absolute_difference_in_changes_between_members_as_percent_of_their_mean_size": 26.3}}}, {"quantity": "the binding energy of the closest form calculated (r²SCAN's lowest of any within 0.15 Å of the least distance), positive where the two attract, in eV", "methods_and_checks": ["Plane-wave PAW DFT in VASP 6.6.1, at 0 K and with no zero-point energy, in one periodic supercell of the ideal crystal. The learned potential PET-MAD proposed starts, and r²SCAN relaxed them. PBEsol and RPBE are single points on those structures, scaled to each one's own volume, and might themselves prefer others. All three share r²SCAN's corrections for a denser k-mesh and for elastic images. Against five measured pairs of substitutional metals in Cu and Ag, r²SCAN's mean error is 0.03 eV (29%), and it missed our mark on their differences, so close members may be out of order. It binds six measured pairs with interstitial guests in Nb and Ta 8 to 80% too weakly, which met our mark for two interstitials, and missed it for an interstitial with a substitutional guest. Compounds haven't been checked. In three tests in Al and Cu, a larger cell moved r²SCAN's values by 0.001 to 0.08 eV (2 to 60%)."], "members": [{"member": "Al (in place of Cu)", "note": "r²SCAN's are 2.70 Å apart. Its own record lists doubts.", "r²SCAN": -0.162, "PBEsol": -0.169, "RPBE": -0.11}, {"member": "B (between the sites)", "note": "r²SCAN's are 1.97 Å apart. Its own record lists doubts.", "r²SCAN": -0.121, "PBEsol": -0.129, "RPBE": 0.023}, {"member": "C (between the sites)", "note": "r²SCAN's are 1.84 Å apart.", "r²SCAN": 0.081, "PBEsol": 0.066, "RPBE": 0.181}, {"member": "Cl (in place of Cu)", "note": "r²SCAN's are 3.09 Å apart.", "r²SCAN": -0.054, "PBEsol": -0.062, "RPBE": -0.031}, {"member": "F (in place of Cu)", "note": "r²SCAN's are 1.80 Å apart.", "r²SCAN": -0.105, "PBEsol": -0.037, "RPBE": 0.011}, {"member": "H (between the sites)", "note": "r²SCAN's are 2.19 Å apart.", "r²SCAN": -0.369, "PBEsol": -0.342, "RPBE": -0.284}, {"member": "Mn (in place of Cu)", "note": "r²SCAN's are 2.60 Å apart.", "r²SCAN": -0.011, "PBEsol": 0.048, "RPBE": 0.042}, {"member": "N (between the sites)", "note": "r²SCAN's are 1.73 Å apart. Its own record lists doubts.", "r²SCAN": 0.421, "PBEsol": 0.391, "RPBE": 0.508}, {"member": "O (between the sites)", "note": "r²SCAN's are 1.67 Å apart.", "r²SCAN": 0.644, "PBEsol": 0.646, "RPBE": 0.758}, {"member": "P (in place of Cu)", "note": "r²SCAN's are 2.89 Å apart. Its own record lists doubts.", "r²SCAN": -0.236, "PBEsol": -0.207, "RPBE": -0.117}, {"member": "S (in place of Cu)", "note": "r²SCAN's are 3.09 Å apart.", "r²SCAN": -0.111, "PBEsol": -0.106, "RPBE": -0.024}, {"member": "Si (in place of Cu)", "note": "r²SCAN's are 2.72 Å apart. Its own record lists doubts.", "r²SCAN": -0.221, "PBEsol": -0.209, "RPBE": -0.13}, {"member": "Ti (in place of Cu)", "note": "r²SCAN's are 2.63 Å apart.", "r²SCAN": 0.087, "PBEsol": 0.059, "RPBE": 0.137}], "agreement": {"margin": 0.02, "all methods": {"on_each_member's_sign": {"agree": 10, "disagree": 1, "too_close_to_tell": 2}, "on_each_pair's_order": {"agree": 65, "disagree": 3, "too_close_to_tell": 10}}, "PBEsol against r²SCAN": {"on_each_member's_sign": {"agree": 12, "disagree": 0, "too_close_to_tell": 1}, "on_each_pair's_order": {"agree": 70, "disagree": 1, "too_close_to_tell": 7}, "mean_difference": 0.00815, "mean_absolute_difference_as_percent_of_the_mean_size": 11.4, "mean_absolute_difference_in_changes_between_members_as_percent_of_their_mean_size": 11.7}, "RPBE against r²SCAN": {"on_each_member's_sign": {"agree": 10, "disagree": 1, "too_close_to_tell": 2}, "on_each_pair's_order": {"agree": 67, "disagree": 2, "too_close_to_tell": 9}, "mean_difference": 0.0862, "mean_absolute_difference_as_percent_of_the_mean_size": 42.7, "mean_absolute_difference_in_changes_between_members_as_percent_of_their_mean_size": 13.3}}}]}